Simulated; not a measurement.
{"formula": "NbV2Pt9", "space_group": "P4/mmm", "property": "orbital make-up of the electronic states", "method": {"name": "r²SCAN, with Löwdin's projections of the states", "program": "our DFT code", "known_error": "In our tests on 61 crystals, our DFT code and VASP agreed within 0.05 eV on a centre and 1 point on a share nine times in ten, but another choice of orbitals often changes a share by 10 to 60% of itself, and typically moves a centre by 0.1 eV, or by 0.3 for an early metal's d and 0.7 for a metal's p."}, "notes": ["Our DFT code projects the states on free atoms' orbitals, made orthogonal by Löwdin's method, and our own script averages over energy, so counts and shares are approximate.", "A shell's centre is the mean energy of the middle 80% of its filled states, over all its element's atoms, and its marks are the means around their 10% and 90% points. Its count includes its share of the bonds, so a formally empty shell has one too.", "Energies are from the Fermi level, and states are counted down to −12 eV, or −17 for Nb 4d and V 3d. A shell may have gaps between its marks, so its centre is a mean and needn't be a level. Weight in a distant band can pull a mark far out, and the centre too.", "Densities of states are of both spins, and are converged to about 5%, except beside narrow peaks and in dips. Those at the Fermi level are averaged over about 0.1 eV, so beside a steep edge they take in its tail.", "The rest of the states lies in shells that aren't named, such as most elements' outer s, or in no orbital, as between the atoms. Most metals' empty p shells aren't projected on, so their neighbours' counts and shares take in part of that weight.", "These states are calculated without spin–orbit coupling, which would split Pt 5d.", "The remaining notes are on the crystal's structure and ground state.", "r²SCAN can give a metal moments that are too large, or that the real one lacks, and can choose the wrong order."], "values": {"filled_shells": {"Nb 4d": {"electrons_per_atom": 4.1, "centre_eV": -4.13, "lower_mark_eV": -6.9, "upper_mark_eV": -1.1}, "V 3d": {"electrons_per_atom": 3.7, "centre_eV": -2.09, "lower_mark_eV": -5.5, "upper_mark_eV": -0.3}, "Pt 5d": {"electrons_per_atom": 8.9, "centre_eV": -3.94, "lower_mark_eV": -6.3, "upper_mark_eV": -1.4}}, "states_at_the_fermi_level_per_eV_per_atom": 0.54, "mean_states_per_eV_per_atom_in_ranges_from_the_fermi_level": {"−1.5 to 0 eV": 0.75, "−0.3 to 0 eV": 0.75, "0 to 0.3 eV": 0.54, "0 to 1.5 eV": 0.87}, "shares_at_the_fermi_level_percent": {"Pt 5d": 55, "V 3d": 33, "Nb 4d": 6, "the rest": 6}, "states_at_the_fermi_level_per_eV_per_atom_of_its_element": {"Nb 4d": 0.41, "V 3d": 1.07, "Pt 5d": 0.4}}, "structure": {"cell": {"a": 3.934, "c": 11.766}, "sites": [["Nb", "1a", 0, 0, 0], ["V", "2g", 0, 0, 0.339], ["Pt", "1c", 0.5, 0.5, 0], ["Pt", "2e", 0, 0.5, 0.5], ["Pt", "2h", 0.5, 0.5, 0.3338], ["Pt", "4i", 0, 0.5, 0.1667]], "relaxed_in": "r²SCAN", "starting_structure": "a calculated one from the Alexandria database"}, "ground_state": {"method": "r²SCAN", "program": "our DFT code", "energy_above_hull_meV_per_atom": 20, "magnetic_order": "ferromagnetic"}, "notes_on_the_results": {"notes": ["Within 1.5 eV of the Fermi level the density of states, per eV and atom and averaged over about 0.1 eV, is highest (1.14) at the upper end of that range. Within 1.5 eV of the Fermi level it is lowest (0.52) at +0.10 eV."]}, "run_times": {"this_property": ["Our DFT code, r²SCAN single point with density of states (12 atoms, 243 k-points, 1,734-point k-mesh for the density of states, spin-polarised): 35 s on 16 vCPUs (AMD EPYC)."]}}